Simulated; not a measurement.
{"formula": "TaNb14Rh", "space_group": "Cmmm", "property": "plasma frequency and Fermi velocity", "method": {"name": "r²SCAN", "program": "The DFT code and BoltzTraP2 26.3.1", "known_error": "In our tests on 28 metals, its plasma frequencies missed the measured ones by 13% in the median and were mostly too high, most of all in the magnets Fe and FeSn, at 1.7 and 2.6 times the measured."}, "notes": ["The sums over the Fermi surface are at 300 K, without spin–orbit coupling. The plasma frequency is Drude's, unscreened. All electrons are taken to have one mean free path λ, which isn't calculated. Correlations that make electrons heavier are left out."], "caution": "Some of these results are doubtful; see the notes after them.", "structure": {"cell": {"a": 6.558, "b": 9.387, "c": 9.187}, "sites": [["Ta", "2a", 0, 0, 0], ["Nb", "2c", 0.5, 0, 0.5], ["Nb", "2d", 0, 0, 0.5], ["Nb", "4e", 0.25, 0.25, 0], ["Nb", "4f", 0.25, 0.25, 0.5], ["Nb", "8n", 0, 0.2489, 0.2474], ["Nb", "8o", 0.2509, 0, 0.2463], ["Rh", "2b", 0.5, 0, 0]], "relaxed_in": "r²SCAN", "starting_structure": "a calculated one from the Alexandria database"}, "values": {"plasma_frequency_eV": 5.82, "rms_fermi_velocity_1e5_m_per_s": 4.44, "resistivity_times_mean_free_path_1e-16_ohm_m2": 7.02, "lowest_plasma_frequency_eV": 4.98, "highest_plasma_frequency_eV": 6.84, "resistivity_times_mean_free_path_along_best_axis_1e-16_ohm_m2": 5.1, "resistivity_times_mean_free_path_along_worst_axis_1e-16_ohm_m2": 9.45}, "ground_state": {"method": "r²SCAN", "program": "dft", "energy_above_hull_meV_per_atom": 18, "magnetic_order": "none"}, "notes_on_the_results": {"notes": ["The plasma frequency is 6.84 eV along a, 5.46 along b and 4.98 along c, with a root mean square of 5.82. On their own k-mesh, these sums have 1.16 states per eV and atom at the Fermi level.", "The resistivity times λ is 5.10 × 10⁻¹⁶ Ω m² along a, 7.98 along b and 9.45 along c, with a harmonic mean of 7.02.", "A check of the slopes at some points suggests that the interpolation makes the plasma frequency about 3% too low.", "The remaining notes are on the crystal's structure and ground state.", "Another structure of this formula, one built by analogy with a form of Nb₁₄ReRh, in space group P4/mmm, lies 17 meV per atom below the crystal."]}, "run_times": {"this_property": ["r²SCAN single point with band energies, 38 runs (16 atoms, 144 k-points): from 14 s (bands at 55 k-points) to 2.4 min (bands at 827 k-points) on 16 vCPUs, summing to 45 min.", "BoltzTraP2, band interpolation and Boltzmann transport, 5 runs (16 atoms, 17 bands): from 7 s (55 irreducible k-points) to 34 s (2,316 irreducible k-points) on 4 vCPUs (Intel Xeon), summing to 65 s.", "BoltzTraP2, band interpolation and Boltzmann transport, 2 runs (16 atoms, 17 bands): 2.7 min (6,616 irreducible k-points) and 13 min (13,510 irreducible k-points) on 32 vCPUs (AMD EPYC).", "Together these used 20 vCPU-hours."]}}